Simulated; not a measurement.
{"material": "bilayer In₂Te₃", "family": "van der Waals bilayers", "design": {"layer": "In2Te3"}, "method": "The DFT code. r²SCAN+rVV10 with PAW at 500 eV (700 eV for the lattice) and 0.1 eV of Gaussian smearing, on two layers in about 14 Å or more of vacuum. The lattice and atoms are relaxed, and again with the layers pressed up to 1.2 Å closer, and the lower minimum is kept. Then one layer is moved in steps of 0.1 to 0.25 Å, and the planes of atoms are nudged. Band gaps are found on a k-mesh, where any spin–orbit shift is r²SCAN's, and any shift to HSE06 is interpolated from a mesh that may be coarser.", "check_against_measurements": {"summary": "Against the shear modes of few-layer graphene, hBN and 18 stacks of chalcogenides, measured by Raman scattering or pump and probe, the mean shear stiffness was 38% off in a change between two of them, and it met the check's bar only without Bi₂Te₃ (Zhao et al., 2014), which had been set aside beforehand. It was too low in every case, and by 26 to 62% in the tellurides, among them MnBi₂Te₄ (Bartram et al., 2022), the only magnet or ternary, and one crystal's softer direction was threefold off (Froehlicher et al., 2017). Against breathing modes the normal stiffness was too low in 17 of 20 crystals, and most of its error is from Bi₂Te₃ and MnBi₂Te₄, whose measurements others contradict. The gap was 0.15 Å wider on average than 26 bulk crystals' (Crystallography Open Database), or 0.08 Å without the four whose outermost atoms are pnictogens. The work of separation missed its bar, and at 0.19 J/m² off in a change did no better than predicting none.", "properties": {"shear stiffness": {"bar": "met", "least_change_taken_as_resolved": "40%"}, "normal stiffness": {"bar": "missed, with an error in a change of 76% on all 20 crystals, against a bar of 28%, and 104% for predicting no change", "least_change_taken_as_resolved": "80%"}, "gap between the layers": {"bar": "missed, with an error in a change of 0.33 Å, against a bar of 0.15, and 0.64 for predicting no change", "least_change_taken_as_resolved": "0.35 Å"}}, "failed": {"work of separation": "an error in a change of 0.19 J/m², against a bar of 0.10 and 0.19 for predicting no change"}}, "no_result": "The stack is not at a minimum: its energy falls as some of its planes move.", "run_times": ["r²SCAN+rVV10 relaxation of the lattice in the DFT code, 2 runs (10 atoms): 72 to 88 s each on 16 vCPUs (AMD EPYC).", "r²SCAN+rVV10 relaxation (10 atoms): 14 s on 16 vCPUs (AMD EPYC).", "r²SCAN+rVV10 relaxation, 2 runs (5 atoms): 90 to 92 s each on 4 vCPUs (AMD EPYC).", "r²SCAN+rVV10 single points, 6 runs (10 atoms): 83 to 754 s each on 16 vCPUs (AMD EPYC, Intel Xeon)."]}